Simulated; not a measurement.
{"material": "amorphous Zr₀.₈Mg₀.₂O₁.₈ on GaN", "family": "amorphous insulators on GaN and silicon carbide", "design": {"channel": "GaN", "host": "Zr", "guest": "Mg", "share": 0.2, "nitrogen": 0}, "what": "one cell of amorphous Zr₀.₈Mg₀.₂O₁.₈", "formula": "Mg7Zr28O63", "method": "Quenched from the melt with the learned potential PET-MAD, which also gave the vibrations, and relaxed with its cell in r²SCAN (our DFT code). The gap with vibrations is from one snapshot, so its difference from the gap at rest is noisy. A gap is at Γ. It passes over one filled level for every 20 anions, and up to as many empty ones that are spread over fewer than ten atoms. The optical permittivity is from r²SCAN in VASP.", "check_against_measurements": {"summary": "Barriers for holes were compared with 18 photoemission values from three groups, mostly of simple oxides on GaN. A change of insulator within one group's values was 0.63 eV off, against 1.03 eV for predicting no change, but among the metal oxides alone it was hardly better than predicting no change. Barriers for electrons failed the same check (1.6 eV off, no better than no change), and oxynitrides, the interface's own dipole and the other properties are unchecked.", "properties": {"barrier for holes": {"bar": "missed, with an error in a change of 0.63 eV, where 0.5 was allowed and predicting no change gives 1.03", "least_change_taken_as_resolved": "0.65 eV"}}, "failed": {"barrier for electrons": "an error in a change of 1.63 eV, against a bar of 0.50 and 1.60 for predicting no change"}}, "known_limit": "Against 12 measured cases on GaN and SiC, ten of this method's conduction edges were within about 0.8 eV, as often high as low. MgO's was about 3 eV too low, and that of an oxide of Al and Ti 1.5 eV too high. So a change in the barrier for electrons between insulators was no better than predicting none.", "caveats": ["By our own rule, a cell is partly crystallised if its cations' strongest Bragg peak is over half a perfect crystal's. Glassy ones have 0.15 to 0.4 of it, and some lie between.", "The hybrid's gaps of these glasses can miss those of real films by about 2 eV either way. Silica's is 9.9 eV against a measured 8.9 (Afanas'ev and Stesmans, 2000), and MgO's barriers on GaN are 2.3 eV for holes and 0.1 for electrons, against a measured 1.2 and 2.8 (Supardan and colleagues, 2019)."], "quench_ps": 14.1, "partly_crystallised": false, "density_g_cm3": 4.989, "optical_permittivity_zz": 4.296, "gap_ev": {"r2scan": 4.338, "hse06": 5.417, "dielectric_dependent_pbe0": 6.021, "dielectric_dependent_pbe0_with_vibrations": 5.746}, "cations": {"Mg": {"anions_around": 5.429, "median_bond_angstrom": 2.061}, "Zr": {"anions_around": 6.25, "median_bond_angstrom": 2.12}}, "largest_force_left_ev_angstrom": 0.02, "structure_from_learned_potential": {"lattice_angstrom": [[10.842, 0.0, 0.0], [0.0, 10.842, 0.0], [0.0, 0.0, 10.842]], "sites_fractional": [["Mg", 0.22, 0.7935, 0.88], ["O", 0.0441, 0.4447, 0.8469], ["O", 0.8297, 0.3337, 0.8545], ["O", 0.5313, 0.5867, 0.1686], ["Zr", 0.7464, 0.0585, 0.6737], ["Zr", 0.1021, 0.3181, 0.4654], ["Zr", 0.2818, 0.739, 0.5649], ["Zr", 0.1866, 0.021, 0.6493], ["O", 0.8573, 0.6003, 0.4099], ["O", 0.1589, 0.177, 0.7625], ["O", 0.922, 0.1097, 0.6912], ["Zr", 0.715, 0.6579, 0.7862], ["O", 0.9995, 0.3638, 0.6112], ["O", 0.3966, 0.8411, 0.4565], ["O", 0.5236, 0.8307, 0.1469], ["Zr", 0.9709, 0.7595, 0.1238], ["Zr", 0.0828, 0.9779, 0.3619], ["O", 0.7005, 0.0723, 0.4936], ["Mg", 0.1174, 0.5088, 0.6889], ["Zr", 0.8888, 0.4779, 0.9669], ["O", 0.9375, 0.8812, 0.9833], ["O", 0.4661, 0.3955, 0.7362], ["O", 0.0567, 0.7768, 0.2939], ["O", 0.5492, 0.3859, 0.4728], ["Zr", 0.9445, 0.8208, 0.8032], ["Mg", 0.4064, 0.5663, 0.7829], ["O", 0.4764, 0.1399, 0.41], ["O", 0.5788, 0.9504, 0.674], ["Zr", 0.3403, 0.9138, 0.1242], ["Mg", 0.2022, 0.6283, 0.2689], ["Mg", 0.6259, 0.2514, 0.3679], ["O", 0.3328, 0.6054, 0.3943], ["O", 0.39, 0.6013, 0.6138], ["O", 0.1393, 0.8828, 0.5193], ["Zr", 0.4477, 0.4384, 0.1035], ["Zr", 0.633, 0.365, 0.808], ["O", 0.3141, 0.8557, 0.712], ["Zr", 0.9144, 0.1936, 0.1279], ["O", 0.1236, 0.7011, 0.0295], ["O", 0.0814, 0.4925, 0.3445], ["Zr", 0.9058, 0.4634, 0.2675], ["O", 0.8998, 0.6502, 0.8702], ["O", 0.8278, 0.3587, 0.1171], ["O", 0.1186, 0.1265, 0.4856], ["O", 0.2385, 0.3832, 0.6017], ["Zr", 0.5237, 0.7048, 0.0064], ["Zr", 0.9823, 0.2622, 0.7748], ["O", 0.8767, 0.6038, 0.1361], ["O", 0.9053, 0.9067, 0.4409], ["O", 0.7038, 0.1353, 0.2426], ["O", 0.0034, 0.2864, 0.2868], ["O", 0.4431, 0.0724, 0.1447], ["Zr", 0.3818, 0.4566, 0.4982], ["O", 0.8624, 0.738, 0.6449], ["Zr", 0.6974, 0.5077, 0.4847], ["Zr", 0.9633, 0.7297, 0.4858], ["O", 0.3709, 0.1231, 0.8639], ["O", 0.9535, 0.0464, 0.2465], ["O", 0.5568, 0.3157, 0.9811], ["O", 0.6081, 0.8859, 0.3692], ["O", 0.6563, 0.1968, 0.7363], ["O", 0.7859, 0.9156, 0.8026], ["O", 0.388, 0.8343, 0.9482], ["O", 0.5388, 0.6959, 0.8036], ["O", 0.2733, 0.3278, 0.3701], ["Zr", 0.4862, 0.7342, 0.3126], ["O", 0.2765, 0.4926, 0.1513], ["Zr", 0.768, 0.9755, 0.328], ["Mg", 0.156, 0.3736, 0.2114], ["O", 0.1103, 0.6472, 0.5674], ["Zr", 0.5958, 0.1618, 0.0794], ["O", 0.3142, 0.7621, 0.22], ["Zr", 0.1902, 0.513, 0.9672], ["O", 0.7775, 0.1128, 0.0257], ["O", 0.2217, 0.6158, 0.8067], ["O", 0.7035, 0.5048, 0.6727], ["Zr", 0.3505, 0.1748, 0.2796], ["O", 0.5905, 0.6359, 0.429], ["O", 0.2076, 0.9814, 0.0133], ["Zr", 0.7502, 0.9244, 0.0003], ["O", 0.4067, 0.5573, 0.9614], ["O", 0.5822, 0.0073, 0.9494], ["O", 0.501, 0.292, 0.2152], ["O", 0.6965, 0.7514, 0.9655], ["O", 0.1018, 0.9011, 0.7772], ["O", 0.2487, 0.0098, 0.2813], ["O", 0.2336, 0.2284, 0.1384], ["Mg", 0.3275, 0.2771, 0.7515], ["O", 0.2696, 0.3485, 0.9211], ["O", 0.7685, 0.3796, 0.3681], ["Zr", 0.2097, 0.1622, 0.9668], ["O", 0.0465, 0.4499, 0.0832], ["O", 0.0207, 0.1966, 0.9733], ["Zr", 0.4488, 0.9687, 0.8093], ["O", 0.3627, 0.0663, 0.6262], ["O", 0.7989, 0.866, 0.1769], ["Zr", 0.5091, 0.9875, 0.503], ["O", 0.6949, 0.5195, 0.9133]]}, "structure_after_r2scan": {"lattice_angstrom": [[10.943, -0.035, 0.088], [-0.035, 10.407, -0.042], [0.088, -0.042, 10.911]], "sites_fractional": [["Mg", 0.2044, 0.8054, 0.9129], ["O", 0.0434, 0.4431, 0.8575], ["O", 0.8301, 0.3408, 0.8656], ["O", 0.5104, 0.5695, 0.1677], ["Zr", 0.7497, 0.0488, 0.6613], ["Zr", 0.1114, 0.334, 0.4782], ["Zr", 0.269, 0.7367, 0.5485], ["Zr", 0.1961, 0.0314, 0.649], ["O", 0.8458, 0.6078, 0.4072], ["O", 0.1557, 0.1876, 0.7663], ["O", 0.9296, 0.0638, 0.7232], ["Zr", 0.719, 0.6805, 0.7898], ["O", 0.9988, 0.3588, 0.6256], ["O", 0.3752, 0.8439, 0.4307], ["O", 0.5242, 0.8271, 0.1602], ["Zr", 0.9736, 0.7918, 0.1361], ["Zr", 0.0786, 0.9974, 0.3624], ["O", 0.7255, 0.084, 0.4867], ["Mg", 0.1113, 0.5157, 0.7019], ["Zr", 0.8859, 0.4914, 0.9719], ["O", 0.9361, 0.8905, 0.9714], ["O", 0.468, 0.4021, 0.727], ["O", 0.0636, 0.7716, 0.3026], ["O", 0.5601, 0.3599, 0.4881], ["Zr", 0.9514, 0.8504, 0.7887], ["Mg", 0.403, 0.5833, 0.7844], ["O", 0.5032, 0.1099, 0.3887], ["O", 0.5756, 0.9675, 0.6703], ["Zr", 0.3398, 0.9166, 0.1361], ["Mg", 0.1929, 0.6257, 0.2684], ["Mg", 0.6511, 0.2312, 0.3835], ["O", 0.3146, 0.6033, 0.4027], ["O", 0.388, 0.6173, 0.6171], ["O", 0.1306, 0.8909, 0.5192], ["Zr", 0.4184, 0.4113, 0.0846], ["Zr", 0.6344, 0.3721, 0.8025], ["O", 0.3421, 0.8855, 0.6645], ["Zr", 0.9158, 0.1796, 0.1295], ["O", 0.1136, 0.7033, 0.04], ["O", 0.0751, 0.4821, 0.348], ["Zr", 0.9047, 0.464, 0.2625], ["O", 0.8985, 0.6614, 0.8548], ["O", 0.8247, 0.3585, 0.1209], ["O", 0.1049, 0.1383, 0.4943], ["O", 0.2397, 0.398, 0.6057], ["Zr", 0.5231, 0.6937, 0.0208], ["Zr", 0.9734, 0.2537, 0.7844], ["O", 0.8825, 0.619, 0.1425], ["O", 0.9027, 0.9143, 0.4221], ["O", 0.7221, 0.1265, 0.2391], ["O", 0.0088, 0.2614, 0.2771], ["O", 0.4541, 0.0703, 0.1441], ["Zr", 0.4014, 0.4598, 0.507], ["O", 0.8664, 0.766, 0.6362], ["Zr", 0.6971, 0.5, 0.4863], ["Zr", 0.9639, 0.7343, 0.4798], ["O", 0.3532, 0.089, 0.8414], ["O", 0.9884, 0.0074, 0.2017], ["O", 0.5493, 0.3044, 0.9663], ["O", 0.604, 0.8571, 0.4008], ["O", 0.6973, 0.2132, 0.7162], ["O", 0.7631, 0.894, 0.8029], ["O", 0.3802, 0.8258, 0.9614], ["O", 0.5356, 0.7283, 0.809], ["O", 0.2844, 0.33, 0.3786], ["Zr", 0.4753, 0.7173, 0.3119], ["O", 0.2614, 0.4956, 0.1477], ["Zr", 0.7437, 0.9565, 0.3347], ["Mg", 0.1527, 0.3603, 0.2085], ["O", 0.1, 0.6439, 0.5699], ["Zr", 0.6044, 0.1679, 0.0837], ["O", 0.3129, 0.7515, 0.2141], ["Zr", 0.1819, 0.5193, 0.972], ["O", 0.778, 0.1181, 0.0152], ["O", 0.2186, 0.6269, 0.816], ["O", 0.7027, 0.521, 0.6714], ["Zr", 0.3702, 0.1814, 0.288], ["O", 0.5547, 0.5947, 0.4318], ["O", 0.2043, 0.9769, 0.0273], ["Zr", 0.7501, 0.9234, 0.9956], ["O", 0.4049, 0.5545, 0.9581], ["O", 0.5817, 0.0064, 0.9497], ["O", 0.5127, 0.2975, 0.2105], ["O", 0.6943, 0.7429, 0.9798], ["O", 0.1265, 0.8985, 0.7792], ["O", 0.2502, 0.0239, 0.2868], ["O", 0.2735, 0.241, 0.1294], ["Mg", 0.329, 0.2768, 0.7388], ["O", 0.2795, 0.3489, 0.9219], ["O", 0.7805, 0.3709, 0.3752], ["Zr", 0.2136, 0.1587, 0.9612], ["O", 0.0387, 0.4475, 0.0891], ["O", 0.0274, 0.1915, 0.9766], ["Zr", 0.4642, 0.9352, 0.8219], ["O", 0.3473, 0.1193, 0.5861], ["O", 0.7927, 0.8682, 0.1731], ["Zr", 0.4732, 0.9794, 0.5174], ["O", 0.6872, 0.5261, 0.9093]]}, "run_times": ["r²SCAN and HSE06 on the channel's crystal in our DFT code (4 atoms): 11 s on 16 vCPUs (Intel Xeon).", "melt, quench and vibrations of the glass with PET-MAD, 6 runs (98 atoms): 1,348 to 2,539 s each on 4 vCPUs (AMD EPYC).", "r²SCAN relaxation of the glass in our DFT code, 6 runs (98 atoms): 128 to 372 s each on 16 vCPUs (AMD EPYC, Intel Xeon).", "levels of the glass in our DFT code, once with HSE06 and twice with dielectric-dependent PBE0, 6 runs (98 atoms): 221 to 658 s each on 16 vCPUs (AMD EPYC, Intel Xeon).", "melt and quench of the insulator on the channel with PET-MAD, 10 runs (289 atoms): 617 to 16,300 s each on 16 vCPUs (AMD EPYC, Intel Xeon).", "r²SCAN relaxation of the stack in our DFT code, 10 runs (379 atoms): 373 to 605 s each on 16 vCPUs (AMD EPYC, Intel Xeon)."]}